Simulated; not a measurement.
{"formula": "PtAg6Au", "space_group": "P4/mmm", "property": "plasma frequency and Fermi velocity", "method": {"name": "r²SCAN", "program": "The DFT code and BoltzTraP2 26.3.1", "known_error": "In our tests on 28 metals, its plasma frequencies missed the measured ones by 13% in the median and were mostly too high, most of all in the magnets Fe and FeSn, at 1.7 and 2.6 times the measured."}, "notes": ["BoltzTraP2 interpolated the bands from 918 irreducible k-points. The sums over the Fermi surface are at 300 K, without spin–orbit coupling. The plasma frequency is Drude's, unscreened. All electrons are taken to have one mean free path λ, which isn't calculated. Correlations that make electrons heavier are left out."], "values": {"plasma_frequency_eV": 6.66, "rms_fermi_velocity_1e5_m_per_s": 11.5, "resistivity_times_mean_free_path_1e-16_ohm_m2": 13.5, "lowest_plasma_frequency_eV": 6.65, "highest_plasma_frequency_eV": 6.68, "resistivity_times_mean_free_path_along_best_axis_1e-16_ohm_m2": 13.4, "resistivity_times_mean_free_path_along_worst_axis_1e-16_ohm_m2": 13.5}, "structure": {"cell": {"a": 4.077, "c": 8.155}, "sites": [["Pt", "1a", 0, 0, 0], ["Ag", "1c", 0.5, 0.5, 0], ["Ag", "1d", 0.5, 0.5, 0.5], ["Ag", "4i", 0, 0.5, 0.2461], ["Au", "1b", 0, 0, 0.5]], "relaxed_in": "r²SCAN", "starting_structure": "a calculated one from the Alexandria database"}, "ground_state": {"method": "r²SCAN", "program": "dft", "energy_above_hull_meV_per_atom": 7, "magnetic_order": "none"}, "notes_on_the_results": {"notes": ["The plasma frequency is 6.65 eV in the ab plane and 6.68 along c, with a root mean square of 6.66. On their own k-mesh, these sums have 0.22 states per eV and atom at the Fermi level.", "The resistivity times λ is 13.5 × 10⁻¹⁶ Ω m² in the ab plane and 13.4 along c, with a harmonic mean of 13.5."]}, "run_times": {"this_property": ["r²SCAN single point with band energies, 2 runs (8 atoms, 384 k-points): 14 s (bands at 65 k-points) and 22 s (bands at 160 k-points) on 4 vCPUs (AMD EPYC).", "r²SCAN single point with band energies, 5 runs (8 atoms, 384 k-points): from 12 s (bands at 369 k-points) to 18 s (bands at 918 k-points) on 16 vCPUs (AMD EPYC), summing to 74 s.", "BoltzTraP2, band interpolation and Boltzmann transport, 4 runs (8 atoms, 7 bands): from 14 s (160 irreducible k-points) to 20 s (918 irreducible k-points) on 4 vCPUs (AMD EPYC), summing to 64 s.", "Together these used 26 vCPU-minutes."]}}